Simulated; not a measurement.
{"formula": "In2Te3", "space_group": "R-3m", "property": "dilute substitutional solute", "of": {"solute": "Pd"}, "method": {"name": "r²SCAN+rVV10 supercell, relaxed in a fixed cell and corrected for its strain", "program": "dft", "known_error": "In pure non-magnetic metals, plain r²SCAN missed 22 measured heats of solution by 0.13 eV on average and up to 0.5, 32 changes of volume by 0.6 Å³ and up to 3.8, with transition metals' the worst, and 18 bindings with a vacancy by 0.07 eV and up to 0.2, and all three heats at saturation were 0.3 to 0.7 eV too high; no compound was checked."}, "notes": ["One atom of Pd took the place of one of In or Te in a supercell of 50 atoms that repeats every 11.3 Å, and the atoms were relaxed in the fixed cell. Each of three unlike sites was calculated.", "An element's sites are numbered in the order in which the structure lists them.", "The values leave out spin–orbit coupling.", "The remaining notes are on the crystal's structure and ground state.", "A real form can lie above another if it is made at high pressure or temperature. DFT can also misrank two forms, as r²SCAN puts rutile above anatase, and hcp Co above bcc."], "caution": "The crystal's structure or ground state is in some doubt; see the notes after the results.", "values": {"heat_of_solution_from_its_element_eV": null, "heat_of_solution_at_saturation_eV": null, "change_of_volume_Å3_per_solute_atom": null}, "structure": {"cell": {"a": 4.265, "c": 29.464}, "sites": [["In", "6c", 0, 0, 0.3998], ["Te", "3a", 0, 0, 0], ["Te", "6c", 0, 0, 0.2163]], "relaxed_in": "r²SCAN+rVV10", "starting_structure": "a calculated one from the Materials Project"}, "ground_state": {"method": "r²SCAN+rVV10", "program": "dft", "energy_above_hull_meV_per_atom": 50, "magnetic_order": "none"}, "notes_on_the_results": {"notes": ["With the Pd on In, a check fails. Of the 34 atoms over 5.1 Å away, it moves 1 by more than the 0.5 Å that is allowed. The largest such move is Te's 0.51 Å, so the supercell may be too small for it, or the crystal unstable. The crystal itself has a lower form, into which the defect lets it relax. With the atom put back, the supercell of 50 atoms relaxes to 4 meV per atom under the crystal, or 0.21 eV in all. There Te has moved furthest, by 0.37 Å, and to within 0.1 Å the space group is P1. In a metal, so small a gain may come from the sampling of k-points. So the numbers below are only as calculated, and none counts as a value.", "Its heat of solution on In is −0.62 eV, counted from fcc Pd (space group Fm-3m, ferromagnetic in r²SCAN+rVV10, unlike the real metal; the moments lower that metal by about 10 meV per Pd atom), so dissolving it gives off heat. By these energies the host lies above a mixture of other phases, and so can't grow in equilibrium. The conditions that those would set stand in for its growth, with a chemical potential, counted from the element at 0 K, of −0.96 eV for In. The heat would be 0.49 eV on Te2 and 1.00 eV on Te1. At saturation the heat on In is 0.33 eV, with chemical potentials, counted from the elements at 0 K, of −0.95 eV for Pd and −0.96 eV for In, in equilibrium with solid In₇Te₁₀ from the Materials Project, solid In₂Te₅ (structure by analogy) and solid PdTe₂ from the Materials Project. That heat depends on how stable solid In₂Te₅ really is, for which only a predicted structure was used. The higher the heat at saturation, the less dissolves. The host lies 43 meV per atom above its competing phases of other formulas, and is taken as level with them for the chemical potentials, which is a convention: setting them by the host and some of those phases could move a heat by many times that much.", "With the Pd on In, relaxing moves the nearest atoms: 6 Te by between 0.37 Å inwards and 0.08 Å outwards. The Pd ends 0.32 Å off the site, and as nearest neighbours has 6 Te at 2.68 to 2.95 Å. By the cell's stress and the host's bulk modulus, each atom of Pd would shrink the crystal by 10.8 Å³, or 35% of a mean atom's volume. The solute is set against the supercell relaxed without it, which lies 0.21 eV under the undistorted crystal. The Pd has next to no moment.", "With the Pd on Te2, a check fails. Of the 34 atoms over 5.1 Å away, it moves 1 by more than the 0.5 Å that is allowed. The largest such move is Te's 0.52 Å, so the supercell may be too small for it, or the crystal unstable. The crystal itself has a lower form, into which the defect lets it relax. With the atom put back, the supercell of 50 atoms relaxes to 4 meV per atom under the crystal, or 0.21 eV in all. There Te has moved furthest, by 0.36 Å, and to within 0.1 Å the space group is C2. In a metal, so small a gain may come from the sampling of k-points. With the Pd on Te1, a check fails. The crystal itself has a lower form, into which the defect lets it relax. With the atom put back, the supercell of 50 atoms relaxes to 5 meV per atom under the crystal, or 0.25 eV in all. There Te has moved furthest, by 0.40 Å, and to within 0.1 Å the space group is Cc. In a metal, so small a gain may come from the sampling of k-points. That bears only on a much dearer site's figure.", "No site between the atoms was calculated. Each cell was relaxed again after the Pd had been pushed 0.3 Å off its place, so that no symmetry could hold it. That lowered the cell's energy by 0.84 eV for the lone Pd on Te1, and the results above are for that form. A lower form may still have been missed. Zero-point motion and the entropy of vibrations are left out.", "The remaining notes are on the crystal's structure and ground state.", "The crystal lies 50 meV per atom above another structure of this formula, one from our own calculations in space group Cc."]}, "run_times": {"this_property": ["Choice of a supercell: 3 s on 16 vCPUs (AMD EPYC).", "r²SCAN+rVV10 single point (5 atoms, 1,000 k-points): 26 s on 16 vCPUs (AMD EPYC).", "r²SCAN+rVV10 single point, 14 runs: from 23 s (5 atoms, 1,000 k-points) to 4.8 min (50 atoms, 100 k-points) on 16 vCPUs (AMD EPYC), summing to 37 min.", "r²SCAN+rVV10 relaxation in a fixed cell, 10 runs (50 atoms, 12 k-points): from 38 s (5 steps) to 4.2 min (16 steps) on 16 vCPUs (AMD EPYC), summing to 19 min.", "Together these used 15 vCPU-hours.", "Its runs, timed or not, include those on the perfect crystal, but not any shared ones behind its elements' energies and its competing phases."]}}